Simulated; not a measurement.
{"formula": "H14SiC4N2F6", "space_group": "P-1", "property": "spin–orbit splittings at the band edges", "method": {"name": "r²SCAN with spin–orbit coupling", "program": "dft", "known_error": "In our tests on 11 semiconductors with no atom heavier than tellurium, r²SCAN's split-off energies were typically 5% under the measured ones (in Carrier and Wei, arXiv:cond-mat/0403409), while its gaps are usually too narrow, and its spin splittings have had only one test against measurement (Sakano et al., arXiv:1205.3005)."}, "notes": ["The bands, and so the gap, were made self-consistent with spin–orbit coupling, with no atom moved.", "The crystal has an inversion, which with time reversal keeps every level twofold, so no band's spins are split.", "The remaining notes are on the crystal's structure and ground state.", "In a crystal of molecules, the gap in r²SCAN+rVV10 was typically 35 to 45% narrower than by G₀W₀ in our tests."], "structure": {"cell": {"a": 5.581, "b": 5.689, "c": 7.637, "alpha": 86.73, "beta": 82.79, "gamma": 62.13}, "sites": [["N", "2i", 0.2962, 0.3502, 0.1797], ["H", "2i", 0.1101, 0.3731, 0.1537], ["H", "2i", 0.151, 0.6667, 0.4628], ["H", "2i", 0.2205, 0.4181, 0.6254], ["H", "2i", 0.3029, 0.5266, 0.1542], ["H", "2i", 0.3298, 0.0821, 0.3834], ["H", "2i", 0.4422, 0.2093, 0.0946], ["H", "2i", 0.4447, 0.778, 0.6246], ["Si", "1a", 0, 0, 0], ["C", "2i", 0.1463, 0.4786, 0.4961], ["C", "2i", 0.3457, 0.266, 0.3653], ["F", "2i", 0.1518, 0.7187, 0.8749], ["F", "2i", 0.1781, 0.1285, 0.8715], ["F", "2i", 0.2589, 0.86, 0.1306]], "relaxed_in": "r²SCAN+rVV10", "starting_structure": "a measured one from the Crystallography Open Database"}, "values": {"r²SCAN_gap_without_the_coupling_eV": 8.07, "r²SCAN_gap_with_the_coupling_eV": 8.07, "valence_top_at": "Γ", "conduction_bottom_at": "Γ", "valence_spin_splitting_meV": 0, "valence_spin_splitting_coefficient_α_eV_Å": 0, "conduction_spin_splitting_meV": 0, "conduction_spin_splitting_coefficient_α_eV_Å": 0}, "ground_state": {"method": "r²SCAN+rVV10", "program": "dft", "energy_above_hull_meV_per_atom": 48, "magnetic_order": "none"}, "notes_on_the_results": {"notes": ["Without the coupling, neither edge is a threefold level that lies clear of the other bands, so no split-off energy is given.", "The remaining notes are on the crystal's structure and ground state.", "Its volume ends 8% smaller than in the measured structure from which it began. The calculation leaves out thermal and zero-point expansion."]}, "run_times": {"this_property": ["r²SCAN single point (27 atoms, 48 k-points): 6 s on 4 vCPUs (AMD EPYC).", "r²SCAN single point (27 atoms, 196 k-points): 10 s on 16 vCPUs (AMD EPYC).", "r²SCAN single point with band energies, 2 runs (27 atoms, 48 k-points): 7 s (bands at 22 k-points) and 11 s (bands at 175 k-points) on 16 vCPUs (AMD EPYC).", "r²SCAN+SOC single point with band energies (27 atoms, 48 k-points, with a search for the band edges over many further k-points): 12 s on 16 vCPUs (AMD EPYC).", "Together these used 11 vCPU-minutes."]}}